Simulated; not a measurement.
{"formula": "BiMgO3", "space_group": "Pnma", "property": "band gap", "method": {"name": "HSE06, without phonons or spin–orbit coupling, but for the values that name the coupling", "program": "dft", "known_error": "In our tests HSE06 closed several narrow gaps, of up to 0.3 eV, and an optical one of 0.75 eV. A zero can also be false where the real crystal has a lower symmetry."}, "notes": ["The calculation keeps the crystal's symmetry, so it could miss a gap that needs orbitals or charges to order, or atoms to pair."], "caution": "The crystal's structure or ground state is in some doubt; see the notes after the results.", "values": {"band_gap_eV": 0.0, "band_gap_with_spin_orbit_eV": 0.0}, "structure": {"cell": {"a": 5.641, "b": 7.894, "c": 5.34}, "sites": [["Bi", "4c", 0.0555, 0.25, 0.4777], ["Mg", "4a", 0, 0, 0], ["O", "4c", 0.4328, 0.25, 0.6412], ["O", "8d", 0.1881, 0.5689, 0.6846]], "relaxed_in": "r²SCAN", "starting_structure": "a calculated one from the Open Quantum Materials Database"}, "ground_state": {"method": "r²SCAN", "program": "dft", "energy_above_hull_meV_per_atom": 86, "band_gap_eV": 0.0, "band_gap_with_spin_orbit_eV": 0.0, "magnetic_order": "none"}, "notes_on_the_results": {"notes": ["The valence and conduction bands overlap, by at least 0.20 eV.", "When HSE06 is made self-consistent with spin–orbit coupling, any gap is still under 0.05 eV.", "The remaining notes are on the crystal's structure and ground state.", "By the formula's charges, its Bi has a partly filled s shell, so in the real crystal those ions may split into two valences and open a gap. In our tests BaBiO₃, SrBiO₃ and BiO₂ were metals with one Bi site, but had gaps in lower forms with two."]}, "run_times": {"this_property": ["HSE06 single point with band energies (20 atoms, 64 k-points, bands at 8 k-points): 3.3 min on 16 vCPUs (AMD EPYC).", "HSE06+SOC single point with band energies (20 atoms, 64 k-points, bands at 1 k-point): 15 min on 32 vCPUs (AMD EPYC).", "Together these used 8.6 vCPU-hours."]}}